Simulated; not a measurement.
{"formula": "ZnRh2O4", "space_group": "Fd-3m", "property": "shifts of the vibrations at Γ with pressure", "method": {"name": "harmonic modes at Γ, from force constants by perturbation theory in r²SCAN, in cells with 2% less and more volume, with the shape and atoms relaxed", "program": "The DFT code, with our own scripts for the modes and their slopes", "known_error": "In our tests on 14 insulators without moments, half of 62 measured slopes, all under 10 cm⁻¹ per GPa, were met within 0.4, and nine in ten within 1.1."}, "notes": ["A Grüneisen parameter is −d ln ν/d ln V, and a slope is that times the frequency over the bulk modulus, both at zero pressure and 0 K.", "Polar modes are taken at their transverse frequencies.", "In our tests, two codes' Grüneisen parameters differed by up to 0.15 for lines above 170 cm⁻¹, and mostly by up to 0.4 for those from 90 to 150, and none under 90 was compared.", "The remaining notes are on the crystal's structure and ground state.", "The gap of an oxide of Zn, Cd, In or tetravalent Sn in r²SCAN is often half the real one."], "values": {"highest_mode_slope_cm-1_per_GPa": 5.0, "highest_mode_gruneisen_parameter": 1.63, "least_gruneisen_parameter_of_modes_from_50_cm-1": -0.02, "modes": [{"frequency_cm-1": 170, "symmetry": "T2g", "allowed_in": "Raman", "gruneisen_parameter": 1.52, "slope_cm-1_per_GPa": 1.3, "kinetic_energy_and_motion": "Zn 96%"}, {"frequency_cm-1": 176, "symmetry": "T1u", "allowed_in": "infrared", "gruneisen_parameter": 1.59, "slope_cm-1_per_GPa": 1.4, "kinetic_energy_and_motion": "Zn 69%, Rh 25%"}, {"frequency_cm-1": 184, "symmetry": "T2u", "allowed_in": "neither Raman nor infrared", "gruneisen_parameter": -0.02, "slope_cm-1_per_GPa": 0.0, "kinetic_energy_and_motion": "Rh 87%"}, {"frequency_cm-1": 289, "symmetry": "Eu", "allowed_in": "neither Raman nor infrared", "gruneisen_parameter": 0.87, "slope_cm-1_per_GPa": 1.2, "kinetic_energy_and_motion": "Rh 97%"}, {"frequency_cm-1": 301, "symmetry": "T1u", "allowed_in": "infrared", "gruneisen_parameter": 1.13, "slope_cm-1_per_GPa": 1.7, "kinetic_energy_and_motion": "Rh 83%"}, {"frequency_cm-1": 385, "symmetry": "A2u", "allowed_in": "neither Raman nor infrared", "gruneisen_parameter": 1.01, "slope_cm-1_per_GPa": 1.9, "kinetic_energy_and_motion": "Rh 99%"}, {"frequency_cm-1": 464, "symmetry": "Eu", "allowed_in": "neither Raman nor infrared", "gruneisen_parameter": 1.15, "slope_cm-1_per_GPa": 2.6, "kinetic_energy_and_motion": "O 97%; stretches Rh–O"}, {"frequency_cm-1": 472, "symmetry": "T2u", "allowed_in": "neither Raman nor infrared", "gruneisen_parameter": 1.17, "slope_cm-1_per_GPa": 2.8, "kinetic_energy_and_motion": "O 87%; stretches Rh–O"}, {"frequency_cm-1": 478, "symmetry": "T1g", "allowed_in": "neither Raman nor infrared", "gruneisen_parameter": 1.1, "slope_cm-1_per_GPa": 2.6, "kinetic_energy_and_motion": "O 100%; stretches Rh–O"}, {"frequency_cm-1": 484, "symmetry": "Eg", "allowed_in": "Raman", "gruneisen_parameter": 1.06, "slope_cm-1_per_GPa": 2.6, "kinetic_energy_and_motion": "O 100%; stretches Rh–O"}, {"frequency_cm-1": 499, "symmetry": "T2g", "allowed_in": "Raman", "gruneisen_parameter": 1.8, "slope_cm-1_per_GPa": 4.5, "kinetic_energy_and_motion": "O 97%; stretches Rh–O and Zn–O"}, {"frequency_cm-1": 530, "symmetry": "T1u", "allowed_in": "infrared", "gruneisen_parameter": 1.22, "slope_cm-1_per_GPa": 3.2, "kinetic_energy_and_motion": "O 78%, Rh 21%; stretches Rh–O"}, {"frequency_cm-1": 559, "symmetry": "T2g", "allowed_in": "Raman", "gruneisen_parameter": 1.44, "slope_cm-1_per_GPa": 4.0, "kinetic_energy_and_motion": "O 99%; stretches Rh–O"}, {"frequency_cm-1": 566, "symmetry": "T1u", "allowed_in": "infrared", "gruneisen_parameter": 1.58, "slope_cm-1_per_GPa": 4.5, "kinetic_energy_and_motion": "O 91%; stretches Rh–O"}, {"frequency_cm-1": 602, "symmetry": "A2u", "allowed_in": "neither Raman nor infrared", "gruneisen_parameter": 1.7, "slope_cm-1_per_GPa": 5.1, "kinetic_energy_and_motion": "O 99%; stretches Rh–O and Zn–O"}, {"frequency_cm-1": 619, "symmetry": "A1g", "allowed_in": "Raman", "gruneisen_parameter": 1.63, "slope_cm-1_per_GPa": 5.0, "kinetic_energy_and_motion": "O 100%; stretches Zn–O and Rh–O"}], "bulk_modulus_GPa": 201}, "structure": {"origin_choice": 2, "cell": {"a": 8.521}, "sites": [["Zn", "8a", 0.125, 0.125, 0.125], ["Rh", "16d", 0.5, 0.5, 0.5], ["O", "32e", 0.2599, 0.2599, 0.2599]], "relaxed_in": "r²SCAN", "starting_structure": "a measured one from the Crystallography Open Database"}, "ground_state": {"method": "r²SCAN", "program": "dft", "energy_above_hull_meV_per_atom": 0, "magnetic_order": "none"}, "notes_on_the_results": {"notes": ["A separate calculation of its harmonic spectrum, by frozen waves, found no imaginary mode at its own wavevectors."]}, "run_times": {"this_property": ["r²SCAN relaxation in a fixed cell, 3 runs (14 atoms, 6×6×6 k-mesh): from 8 s (1 step) to 12 s (3 steps) on 4 vCPUs (AMD EPYC), summing to 31 s.", "r²SCAN DFPT Γ-point phonons with their ground state, 3 runs (14 atoms, 5×5×5 k-mesh): 23 to 26 s each on 16 vCPUs (AMD EPYC), summing to 73 s.", "Together these used 22 vCPU-minutes."]}}